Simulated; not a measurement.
{"formula": "MnRhP2", "space_group": "Pmc2_1", "property": "relaxed structure and formation energy", "method": {"name": "r²SCAN", "program": "dft", "known_error": "On magnetic metals in our tests, it missed measured formation enthalpies by 0.08 eV per atom and volumes by 2% on average. Its competing phases and elements may have used any of our builds. Put on one zero, their energies agreed within 0.13 meV per atom in nine of ten, but about one magnetic run in fifty ended in another state."}, "notes": ["A learned potential took the relaxation's first steps, and DFT finished it. No distortion of lower symmetry was looked for, except any that an order of spins or orbitals brings, so the crystal may be unstable against one.", "The hull is built from a list of measured and predicted phases of these elements, in the same method. Most of those were relaxed by a learned potential and then loosely by DFT, which in a few left the potential's cell as it was.", "In our tests the cohesive energies of 22 transition metals missed by 0.4 eV per atom on average, and a compound carries its elements' errors in proportion.", "The states at the Fermi level are averaged over about 0.1 eV.", "A label such as P1 counts that element's sites, in the structure's order.", "Our list of phases has no other structure of this formula, so none was compared.", "r²SCAN can give a metal moments that are too large, or that the real one lacks, and can choose the wrong order."], "structure": {"cell": {"a": 3.372, "b": 5.919, "c": 5.367}, "sites": [["Mn", "2a", 0, 0.0405, 0], ["Rh", "2b", 0.5, 0.4409, 0.0017], ["P", "2a", 0, 0.3235, 0.3095], ["P", "2b", 0.5, 0.1646, 0.6992]], "relaxed_in": "r²SCAN", "before_relaxation": {"source": "a guess, made by putting other elements into another crystal's structure, and relaxing or resizing it with learned potentials", "space_group": "Pmc2_1", "cell": {"a": 3.338, "b": 5.955, "c": 5.374}, "sites": [["Mn", "2a", 0, 0.0388, 0], ["Rh", "2b", 0.5, 0.4405, 0.0051], ["P", "2a", 0, 0.3192, 0.3092], ["P", "2b", 0.5, 0.1671, 0.6991]]}}, "values": {"formation_energy_eV_per_atom": -0.627, "energy_above_hull_meV_per_atom": 72, "cohesive_energy_eV_per_atom": 4.49, "band_gap_eV": 0.0, "states_at_fermi_level_per_eV_per_atom": 0.38, "unenhanced_sommerfeld_coefficient_mJ_per_K2_per_mol_of_atoms": 0.9, "density_g_per_cm3": 6.81, "volume_Å3_per_atom": 13.39, "magnetic_order": "antiferromagnetic", "kind_of_order_is_decided_in_this_method": true, "net_moment_μB_per_formula_unit": 0.0, "dimensions_of_bonding": 3, "is_polar": true, "nearest_neighbours_Å": {"Rh–P": 2.3, "Mn–P": 2.34}, "neighbours": {"Mn": "6 P at 2.34 to 2.45 Å, 2 Mn at 2.73 Å and 2 Rh at 2.91 Å [MnP₆ octahedron, angles 74 to 105°]", "Rh": "6 P at 2.30 to 2.56 Å, 2 Rh at 2.77 Å and 2 Mn at 2.91 Å [RhP₆ octahedron, uneven bonds, angles 70 to 106°]", "P1": "2 Mn at 2.36 and 2.38 Å and 4 Rh (2 at 2.42 and 2 at 2.46 Å)", "P2": "2 Rh at 2.30 and 2.56 Å and 4 Mn (2 at 2.34 and 2 at 2.45 Å)"}, "lowest_mixture_of_other_formulas": [{"formula": "RhP2", "space_group": "P2_1/c", "share_of_atoms": 0.375, "formation_energy_eV_per_atom": -0.741, "structure_is_from": "the Materials Project"}, {"formula": "MnRhP", "space_group": "Pnma", "share_of_atoms": 0.375, "formation_energy_eV_per_atom": -0.752, "structure_is_by_analogy": true}, {"formula": "MnP", "space_group": "Pnma", "share_of_atoms": 0.25, "formation_energy_eV_per_atom": -0.558, "structure_is_from": "the Materials Project"}], "energy_above_that_mixture_meV_per_atom": 72}, "notes_on_the_results": {"notes": ["Through its 6 P, Mn shares faces with 2 Mn, edges with 2 Mn and 4 Rh, and corners with 4 Mn (Mn–P–Mn 130°) and 8 Rh. Through its 6 P, Rh shares faces with 2 Rh, edges with 4 Mn and 2 Rh, and corners with 8 Mn and 4 Rh (Rh–P–Rh 127°).", "The formation energy is relative to antiferromagnetic δ-Mn (lower in r²SCAN than its usual form), fcc Rh and black P (measured enthalpies usually start from red P or else from white P, which lies higher).", "The relaxed crystal is itself among the listed phases, one built by analogy with a form of MnCoP₂."]}, "run_times": {"relaxation_and_ground_state": ["The learned potential PET-OMat, first guess at the structure, which DFT may not use (8 atoms): 10 s on 4 vCPUs (AMD EPYC).", "r²SCAN single point, 11 runs (8 atoms): from 10 s (320 k-points, light settings) to 27 s (300 k-points, spin-polarised, light settings) on 4 vCPUs (AMD EPYC), summing to 3.8 min.", "r²SCAN single point, 17 runs (spin-polarised): from 10 s (16 atoms, 180 k-points, light settings) to 37 s (16 atoms, 480 k-points) on 16 vCPUs (AMD EPYC), summing to 4.5 min.", "r²SCAN relaxation, 5 runs (spin-polarised): from 24 s (16 atoms, 216 k-points, 6 steps) to 46 s (16 atoms, 192 k-points, 7 steps) on 16 vCPUs (AMD EPYC), summing to 2.6 min.", "r²SCAN single point with band energies (16 atoms, 480 k-points, bands at 202 k-points, spin-polarised): 49 s on 16 vCPUs (AMD EPYC).", "Together these used 2.4 vCPU-hours."]}}